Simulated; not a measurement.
{"material": "amorphous SiO₂/largely crystalline HfO₂ with an oxide layer of 50% Be and 50% Mg", "family": "dipole layers between amorphous silica and largely crystalline hafnia", "design": {"dopant": "Mg", "codopant": "Be", "share": 50}, "added_cations_1e14_per_cm2": {"Be": 3.63, "Mg": 3.63}, "method": "Learned potentials made this structure. NEP89 quenched the two films, and PET-MAD relaxed them, and then, with every mass set to 25 u, melted the middle of the stack at 5000 K, held it at 3200 K for 4.5 ps, cooled it to 1400 K in 9 ps and then to 100 K, and relaxed it. r²SCAN at 500 eV (PAW, Γ point, dipole correction) then relaxed it for up to 12 steps, towards 0.12 eV/Å. Atoms tagged 0 stayed where the potentials put them, and those tagged 2 moved as one body. The undoped stacks' and crystalline oxides' values were calculated beforehand in the DFT code, with the same PAW files. A threshold shift is the vacuum step of a blank, which is the same stack with a layer of HfO₂, less this stack's.", "check_against_measurements": "This method missed its check: for six elements, differences between mean shifts were 0.32 V off, where 0.25 was allowed and predicting no change gives 0.44. That supports a large change's direction, and not its size. The other quantities are unchecked. No measured shift was compared for Be.", "limits": "There is no silicon channel, gate metal or fixed charge, and the layer was put at the interface by hand. The potentials have no explicit long-range electrostatics. PET-MAD's energies favour large dipoles more than r²SCAN's do, so it probably exaggerates differences between layers. The slab's free faces can set its gap. The melt's height is fixed by an assumed volume for each oxide, which the added thickness mostly repeats.", "note": "This is one small glass. Its step scatters from glass to glass by 0.6 to 1.2 V, depending on the layer, so only the mean of many is a prediction. A state's shares are as the DFT code divides it among the atoms, and another division would give other shares.", "zero_of_the_shifts": "The blank only adds HfO₂ to HfO₂, which should shift nothing, yet its vacuum step lies 0.26 ± 0.05 V from that of the stack with no layer, for an unknown cause. So the zero of these shifts is unsure by about that much, and those from the blank were mostly more negative than the measured ones. This layer's mean shift is negative from the blank and positive from the stack with no layer, so the calculation doesn't show which way it moves a threshold.", "threshold_shift_of_all_cells_V": {"mean": -0.134, "standard_error": 0.073, "cells": 125, "mean_from_the_stack_with_no_layer": 0.137}, "r2SCAN": {"vacuum_step_hafnia_less_silica_eV": -2.912, "slab_gap_eV": 2.935, "highest_filled_state_shares": {"O": 0.94, "Si": 0.04, "Hf": 0.0, "Mg": 0.02, "Be": 0.0}, "lowest_empty_state_shares": {"O": 0.43, "Si": 0.0, "Hf": 0.55, "Mg": 0.01, "Be": 0.0}, "threshold_shift_V": 1.767, "largest_force_left_eV_per_angstrom": 0.101, "dopants": {"Be": {"effective_coordination_number": 2.94, "oxygen_bond_angstrom": 1.574, "share_of_its_oxygens_on_Si": 0.33, "share_of_its_oxygens_on_Hf": 0.67}, "Mg": {"effective_coordination_number": 4.37, "oxygen_bond_angstrom": 2.01, "share_of_its_oxygens_on_Si": 0.42, "share_of_its_oxygens_on_Hf": 0.63}}, "Si_O_Si_bridges": 41, "oxygens_on_one_Si": 14, "O_O_bonds": 0}, "structure_from_the_learned_potentials": {"cell_angstrom": [10.5, 10.5, 28.0], "elements": "O O O O O O O O O Si O O Si Si O Si Si Si O O O O O O O Si O O O O O Si O O O O O O O O O O Si Si Si O Si O O O Si O O O Si Si O O Si Si Si O Si O Si Si O O Si O Si Si O Hf O O Hf Hf Hf O O Hf Hf O O O O Hf O O O O Hf Hf Hf Hf Hf O O O O Hf Hf O O O Hf O Hf O O O Hf Hf O O Hf O O Hf O Hf O O O Hf Hf O O O O O O Hf O O O O O O O O O O O O O Mg Be Be Mg O O O Be Mg Mg Be O O", "tags": "0110111011010100010100100010011100100001110011011111110100010000010011112111221212211112112211111122211222221222112122222212122111112212221211111111111111111111", "positions_angstrom": [[2.528, 2.356, 7.866], [2.537, 7.555, 11.038], [1.67, 0.78, 13.138], [9.384, 2.866, 5.593], [0.226, 3.453, 12.859], [8.662, 5.606, 17.048], [0.246, 2.851, 18.641], [5.701, 1.542, 8.251], [7.944, 9.186, 12.629], [2.477, 8.414, 9.736], [9.777, 0.232, 5.863], [9.697, 7.948, 10.24], [1.121, 2.605, 8.64], [7.11, 3.346, 14.159], [4.651, 5.591, 5.323], [5.046, 5.304, 8.478], [5.757, 1.38, 6.639], [10.161, 9.467, 9.775], [10.267, 6.33, 7.679], [4.403, 5.426, 13.765], [6.161, 8.542, 7.981], [0.676, 4.146, 8.484], [5.713, 7.837, 13.055], [8.3, 8.687, 6.311], [2.06, 7.514, 8.464], [2.782, 2.344, 6.247], [2.619, 8.79, 13.475], [6.246, 7.569, 5.538], [6.214, 5.723, 7.446], [9.593, 10.415, 10.982], [1.282, 9.563, 9.773], [9.341, 6.546, 10.916], [2.756, 3.814, 5.56], [6.211, 10.37, 6.164], [6.768, 1.874, 10.718], [10.495, 1.789, 7.799], [9.468, 9.701, 8.318], [2.093, 6.323, 6.154], [4.251, 1.66, 6.025], [3.984, 9.038, 9.435], [1.199, 2.151, 10.121], [6.404, 8.406, 10.565], [6.706, 8.83, 6.484], [8.045, 3.649, 6.18], [6.965, 8.055, 12.028], [4.461, 2.138, 10.85], [3.29, 5.213, 6.142], [0.384, 1.765, 15.457], [0.103, 6.044, 11.826], [4.912, 6.599, 9.424], [3.113, 4.504, 13.878], [5.547, 3.985, 9.29], [6.059, 2.414, 13.312], [8.03, 6.737, 11.937], [1.117, 7.121, 7.193], [5.644, 1.629, 11.931], [1.428, 1.684, 5.599], [7.371, 4.934, 5.351], [9.78, 4.975, 8.445], [0.265, 4.982, 13.119], [6.162, 5.963, 5.84], [6.855, 2.518, 6.203], [9.676, 9.382, 6.747], [8.59, 4.231, 7.62], [10.389, 1.69, 6.167], [5.353, 8.169, 9.335], [3.717, 4.89, 7.672], [0.492, 8.458, 6.501], [9.388, 9.914, 12.52], [9.075, 5.388, 9.845], [5.598, 2.404, 9.642], [9.365, 1.296, 15.095], [3.479, 9.172, 22.677], [7.206, 4.198, 17.373], [8.706, 8.322, 16.975], [0.172, 8.965, 12.912], [1.73, 2.771, 22.246], [1.73, 8.02, 22.244], [2.276, 1.78, 14.715], [6.982, 6.731, 22.613], [3.098, 2.388, 17.621], [3.479, 5.356, 21.146], [5.23, 8.019, 22.245], [8.207, 2.428, 15.012], [6.713, 8.154, 18.395], [0.807, 7.646, 16.638], [1.675, 4.98, 17.487], [10.483, 0.107, 21.145], [6.426, 4.14, 15.443], [9.772, 5.727, 14.145], [10.478, 3.922, 22.67], [5.228, 9.487, 20.857], [1.656, 1.322, 18.549], [5.057, 6.971, 18.56], [10.475, 9.399, 17.368], [4.408, 9.437, 13.779], [7.207, 9.835, 17.374], [7.561, 6.745, 14.679], [10.481, 6.732, 22.613], [3.481, 1.482, 22.619], [1.73, 4.236, 20.855], [5.114, 1.423, 18.53], [5.641, 6.537, 14.869], [8.732, 9.49, 20.853], [1.732, 1.509, 20.664], [8.733, 6.761, 20.658], [8.73, 2.769, 22.239], [10.481, 9.174, 22.67], [3.617, 4.294, 17.302], [6.977, 3.92, 22.666], [5.226, 1.508, 20.658], [6.981, 1.48, 22.61], [8.665, 6.905, 18.565], [1.584, 6.867, 18.38], [5.23, 6.758, 20.661], [2.922, 3.07, 13.14], [5.228, 2.77, 22.24], [8.729, 4.239, 20.851], [8.735, 1.511, 20.657], [10.479, 5.355, 21.144], [1.732, 6.758, 20.661], [6.98, 0.104, 21.144], [8.93, 0.22, 16.331], [3.48, 3.923, 22.672], [5.424, 0.105, 17.0], [6.979, 5.356, 21.144], [3.48, 0.105, 21.15], [10.384, 5.558, 19.035], [3.492, 0.348, 19.073], [5.235, 0.158, 12.46], [3.591, 5.516, 19.019], [10.353, 0.326, 18.938], [1.733, 9.484, 20.853], [8.731, 8.022, 22.241], [5.388, 3.335, 17.99], [3.48, 6.731, 22.616], [10.48, 1.481, 22.616], [5.227, 4.237, 20.85], [1.821, 5.494, 13.545], [6.98, 9.172, 22.67], [6.945, 5.585, 18.98], [6.933, 0.385, 19.001], [9.325, 0.563, 13.652], [8.173, 2.748, 18.138], [3.599, 0.346, 15.067], [3.388, 7.991, 18.109], [5.061, 5.869, 16.829], [3.6, 9.576, 16.758], [0.487, 4.319, 18.274], [9.289, 2.168, 19.023], [1.57, 7.356, 12.581], [10.453, 8.108, 18.933], [4.866, 8.337, 15.47], [3.022, 3.846, 15.396], [8.236, 5.8, 13.589], [9.359, 6.836, 15.661], [1.488, 2.324, 11.891], [1.481, 9.777, 13.164], [1.724, 10.364, 17.104], [7.696, 4.442, 13.189]]}, "structure_after_r2SCAN": {"cell_angstrom": [10.5, 10.5, 28.0], "elements": "O O O O O O O O O Si O O Si Si O Si Si Si O O O O O O O Si O O O O O Si O O O O O O O O O O Si Si Si O Si O O O Si O O O Si Si O O Si Si Si O Si O Si Si O O Si O Si Si O Hf O O Hf Hf Hf O O Hf Hf O O O O Hf O O O O Hf Hf Hf Hf Hf O O O O Hf Hf O O O Hf O Hf O O O Hf Hf O O Hf O O Hf O Hf O O O Hf Hf O O O O O O Hf O O O O O O O O O O O O O Mg Be Be Mg O O O Be Mg Mg Be O O", "tags": "0110111011010100010100100010011100100001110011011111110100010000010011112111221212211112112211111122211222221222112122222212122111112212221211111111111111111111", "positions_angstrom": [[2.528, 2.356, 7.866], [2.529, 7.616, 11.046], [1.583, 0.856, 13.113], [9.384, 2.866, 5.593], [0.206, 3.512, 12.932], [8.55, 5.737, 16.992], [0.095, 3.007, 18.568], [5.701, 1.542, 8.251], [7.887, 9.283, 12.618], [2.469, 8.439, 9.718], [9.777, 0.232, 5.863], [9.705, 7.99, 10.252], [1.121, 2.605, 8.64], [7.044, 3.477, 14.087], [4.651, 5.591, 5.323], [5.046, 5.304, 8.478], [5.757, 1.38, 6.639], [10.163, 9.503, 9.763], [10.267, 6.33, 7.679], [4.36, 5.506, 13.702], [6.161, 8.542, 7.981], [0.676, 4.146, 8.484], [5.67, 7.919, 13.023], [8.3, 8.687, 6.311], [2.06, 7.514, 8.464], [2.782, 2.344, 6.247], [2.553, 8.866, 13.484], [6.246, 7.569, 5.538], [6.214, 5.723, 7.446], [9.58, 10.462, 10.959], [1.279, 9.592, 9.759], [9.315, 6.592, 10.893], [2.756, 3.814, 5.56], [6.211, 10.37, 6.164], [6.758, 1.903, 10.722], [10.495, 1.789, 7.799], [9.468, 9.701, 8.318], [2.093, 6.323, 6.154], [4.251, 1.66, 6.025], [3.97, 9.06, 9.406], [1.171, 2.133, 10.115], [6.377, 8.469, 10.543], [6.706, 8.83, 6.484], [8.045, 3.649, 6.18], [6.935, 8.136, 11.999], [4.442, 2.152, 10.819], [3.29, 5.213, 6.142], [0.298, 1.866, 15.444], [0.061, 6.089, 11.829], [4.91, 6.608, 9.424], [3.074, 4.58, 13.811], [5.552, 3.997, 9.299], [5.99, 2.532, 13.278], [8.011, 6.828, 11.92], [1.117, 7.121, 7.193], [5.618, 1.694, 11.912], [1.428, 1.684, 5.599], [7.371, 4.934, 5.351], [9.78, 4.975, 8.445], [0.229, 5.055, 13.131], [6.162, 5.963, 5.84], [6.855, 2.518, 6.203], [9.676, 9.382, 6.747], [8.59, 4.231, 7.62], [10.389, 1.69, 6.167], [5.333, 8.182, 9.313], [3.717, 4.89, 7.672], [0.492, 8.458, 6.501], [9.334, 10.002, 12.497], [9.074, 5.413, 9.846], [5.595, 2.413, 9.623], [9.28, 1.431, 15.031], [3.326, 9.35, 22.582], [7.084, 4.332, 17.292], [8.565, 8.458, 16.904], [0.096, 9.046, 12.946], [1.577, 2.949, 22.152], [1.578, 8.198, 22.15], [2.187, 1.881, 14.655], [6.829, 6.909, 22.519], [2.967, 2.539, 17.572], [3.326, 5.534, 21.052], [5.078, 8.198, 22.151], [8.148, 2.586, 14.951], [6.562, 8.312, 18.317], [0.661, 7.778, 16.544], [1.537, 5.115, 17.408], [10.331, 0.285, 21.051], [6.347, 4.292, 15.356], [9.725, 5.8, 14.144], [10.325, 4.1, 22.576], [5.076, 9.665, 20.763], [1.506, 1.471, 18.445], [4.923, 7.113, 18.455], [10.326, 9.546, 17.278], [4.349, 9.517, 13.756], [7.052, 9.985, 17.277], [7.511, 6.84, 14.63], [10.328, 6.91, 22.518], [3.329, 1.66, 22.525], [1.578, 4.414, 20.76], [4.963, 1.575, 18.436], [5.595, 6.625, 14.787], [8.58, 9.669, 20.759], [1.58, 1.687, 20.57], [8.581, 6.94, 20.564], [8.577, 2.947, 22.145], [10.328, 9.352, 22.576], [3.491, 4.44, 17.226], [6.825, 4.098, 22.572], [5.074, 1.686, 20.564], [6.829, 1.659, 22.516], [8.511, 7.054, 18.472], [1.443, 7.014, 18.277], [5.077, 6.937, 20.567], [2.895, 3.145, 13.078], [5.076, 2.948, 22.146], [8.577, 4.417, 20.757], [8.583, 1.689, 20.563], [10.327, 5.534, 21.05], [1.58, 6.936, 20.567], [6.828, 0.282, 21.05], [8.792, 0.357, 16.246], [3.328, 4.101, 22.578], [5.288, 0.279, 16.909], [6.826, 5.534, 21.05], [3.328, 0.283, 21.056], [10.247, 5.715, 18.95], [3.344, 0.502, 18.989], [5.235, 0.237, 12.501], [3.453, 5.671, 18.935], [10.193, 0.482, 18.84], [1.58, 9.662, 20.758], [8.579, 8.2, 22.147], [5.261, 3.482, 17.897], [3.327, 6.909, 22.522], [10.328, 1.659, 22.522], [5.075, 4.415, 20.756], [1.781, 5.58, 13.532], [6.828, 9.35, 22.576], [6.797, 5.74, 18.889], [6.779, 0.522, 18.913], [9.253, 0.691, 13.593], [8.026, 2.873, 18.052], [3.493, 0.442, 15.016], [3.248, 8.131, 18.023], [4.938, 5.987, 16.743], [3.47, 9.702, 16.69], [0.337, 4.472, 18.185], [9.156, 2.302, 18.919], [1.515, 7.433, 12.558], [10.322, 8.264, 18.844], [4.844, 8.451, 15.454], [2.948, 3.945, 15.333], [8.201, 5.9, 13.543], [9.291, 6.96, 15.605], [1.415, 2.408, 11.868], [1.415, 9.849, 13.161], [1.597, 10.477, 17.045], [7.647, 4.559, 13.114]]}, "run_times": ["melt and quench of 2 cells with the learned potential PET-MAD, 64 runs (160 atoms): 2,148 to 7,943 s each on 4 vCPUs (AMD EPYC, Intel Xeon).", "r²SCAN relaxation, 126 runs (160 atoms): 101 to 791 s each on 16 vCPUs (AMD EPYC, Intel Xeon).", "HSE06 single point, 4 runs (160 atoms): 426 to 880 s each on 16 vCPUs (AMD EPYC, Intel Xeon)."]}